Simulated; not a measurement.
{"formula": "Ba4In6O13", "space_group": "Iba2", "property": "Bader charges", "method": {"name": "r²SCAN, with Bader's analysis of the density", "program": "our DFT code", "known_error": "In our tests on over 100 crystals, our DFT code's and VASP's mean charges of an element differed by 0.01 e in the median, and by about 0.3 e at most, in perchlorates, where our DFT code's match a calculation with all the electrons."}, "notes": ["Sites are numbered by element in the order of the structure's list, and are given only where an element's atoms differ by 0.05 e or more.", "A Bader charge is not an oxidation state: in a salt it's usually smaller, and in an alloy it also counts how the atoms share the space.", "Our own script averages the atoms' charges, and gives any maximum of the density on a bond between two like atoms of a non-metal or metalloid to those atoms.", "The remaining notes are on the crystal's structure and ground state.", "The gap of an oxide of Zn, Cd, In or tetravalent Sn in r²SCAN is often half the real one."], "values": {"mean_charges_e": {"Ba": 1.56, "In": 1.87, "O": -1.35}, "charges_of_unlike_sites_e": {"In1": 1.85, "In2": 1.95, "In3": 1.83, "O1": -1.32, "O2": -1.37, "O3": -1.31, "O4": -1.37, "O5": -1.36, "O6": -1.31, "O7": -1.37}, "mean_basin_volumes_Å3": {"Ba": 23.4, "In": 13.1, "O": 14.7}}, "structure": {"cell": {"a": 11.88, "b": 21.011, "c": 5.821}, "sites": [["Ba", "8c", 0.1234, 0.3362, 0], ["Ba", "8c", 0.1312, 0.1559, 0.0068], ["In", "8c", 0.1061, 0.4524, 0.5024], ["In", "8c", 0.124, 0.2472, 0.5013], ["In", "8c", 0.1284, 0.0368, 0.5632], ["O", "4a", 0, 0, 0.2892], ["O", "8c", 0.0033, 0.2405, 0.7578], ["O", "8c", 0.0774, 0.4545, 0.8698], ["O", "8c", 0.1171, 0.3547, 0.4814], ["O", "8c", 0.1321, 0.1319, 0.498], ["O", "8c", 0.2195, 0.0351, 0.8966], ["O", "8c", 0.2494, 0.2472, 0.2501]], "relaxed_in": "r²SCAN", "starting_structure": "a calculated one from the Materials Project"}, "ground_state": {"method": "r²SCAN", "program": "our DFT code", "energy_above_hull_meV_per_atom": 32, "magnetic_order": "none"}, "run_times": {"this_property": ["Our DFT code, r²SCAN single point with Bader charges (46 atoms, 64 k-points): 45 s on 16 vCPUs (AMD EPYC)."]}}